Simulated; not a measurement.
{"formula": "NiRhAu2", "space_group": "P4mm", "property": "Bader charges", "method": {"name": "r²SCAN, with Bader's analysis of the density", "program": "our DFT code", "known_error": "In our tests on over 100 crystals, our DFT code's and VASP's mean charges of an element differed by 0.01 e in the median, and by about 0.3 e at most, in perchlorates, where our DFT code's match a calculation with all the electrons."}, "notes": ["Sites are numbered by element in the order of the structure's list, and are given only where an element's atoms differ by 0.05 e or more.", "A Bader charge is not an oxidation state: in a salt it's usually smaller, and in an alloy it also counts how the atoms share the space.", "Our own script averages the atoms' charges, and gives any maximum of the density on a bond between two like atoms of a non-metal or metalloid to those atoms.", "Electrons between the atoms, as in an electride, count as an atom's unless the density has a maximum there.", "The values leave out spin–orbit coupling.", "The remaining notes are on the crystal's structure and ground state.", "The magnetic orders were compared without spin–orbit coupling, which is strong on Rh, and can change which is lowest.", "r²SCAN can give a metal moments that are too large, or that the real one lacks, and can choose the wrong order."], "caution": "The crystal's structure or ground state is in some doubt; see the notes after the results.", "structure": {"cell": {"a": 2.798, "c": 7.651}, "sites": [["Ni", "1a", 0, 0, 0], ["Rh", "1b", 0.5, 0.5, 0.2016], ["Au", "1a", 0, 0, 0.4711], ["Au", "1b", 0.5, 0.5, 0.7616]], "relaxed_in": "r²SCAN", "starting_structure": "a calculated one from the Alexandria database"}, "values": {"mean_charges_e": {"Ni": 0.32, "Rh": -0.04, "Au": -0.14}, "charges_of_unlike_sites_e": {"Au1": -0.1, "Au2": -0.19}, "mean_basin_volumes_Å3": {"Ni": 10.4, "Rh": 14.8, "Au": 17.3}}, "ground_state": {"method": "r²SCAN", "program": "our DFT code", "energy_above_hull_meV_per_atom": 66, "magnetic_order": "ferromagnetic", "kind_of_order_is_decided_in_this_method": false}, "notes_on_the_results": {"notes": ["The remaining notes are on the crystal's structure and ground state.", "The magnetic order is undecided, since the lowest states are too close to rank with confidence."]}, "run_times": {"this_property": ["Our DFT code, r²SCAN single point with Bader charges (4 atoms, 3,468 k-points, spin-polarised): 4.0 min on 4 vCPUs (Intel Xeon)."]}}